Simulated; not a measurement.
{"formula": "Cs3Sn2(SO4)2Cl3", "space_group": "C2/m", "property": "elastic stiffness", "method": {"name": "r²SCAN, from the stresses under strains of about 1% with the atoms relaxed, at 0 K", "program": "dft", "known_error": "In our tests of r²SCAN on semiconductors and insulators without moments, the bulk modulus was typically 6% from the measured one (167 crystals), and the shear modulus 4%, mostly too high (57)."}, "notes": ["The constants are the independent ones, in Voigt's notation, with x along a and y in the plane of a and b.", "The first three moduli are a polycrystal's, as Hill's means of Reuss's and Voigt's bounds, and they give the sound speeds and the Debye temperature. The hydrostatic bulk modulus is a single crystal's, in the limit of zero pressure. The minimum conductivity is Cahill's estimate of what vibrations alone would carry in the same solid fully disordered, at high temperature, and isn't the crystal's.", "An elastically stable crystal can still have unstable vibrations.", "The values leave out spin–orbit coupling.", "The remaining notes are on the crystal's structure and ground state.", "The gap in r²SCAN is typically 20 to 30% too narrow, by our tests."], "structure": {"cell": {"a": 22.462, "b": 5.24, "c": 7.326, "beta": 97}, "sites": [["Cs", "2a", 0, 0, 0], ["Cs", "4i", 0.2043, 0, 0.2422], ["Sn", "4i", 0.4171, 0, 0.4105], ["S", "4i", 0.1674, 0, 0.7339], ["Cl", "2c", 0, 0, 0.5], ["Cl", "4i", 0.4109, 0, 0.7512], ["O", "4i", 0.1219, 0, 0.8599], ["O", "4i", 0.2287, 0, 0.8274], ["O", "8j", 0.16, 0.2305, 0.6091]], "relaxed_in": "r²SCAN", "starting_structure": "a calculated one from the Open Quantum Materials Database"}, "values": {"bulk_modulus_GPa": 19.5, "shear_modulus_GPa": 9.2, "young_modulus_GPa": 24.0, "poisson_ratio": 0.3, "elastically_stable": true, "elastic_constants_GPa": {"C11": 27.1, "C12": 11.9, "C13": 12.3, "C22": 52.4, "C23": 11.1, "C33": 32.0, "C44": 7.8, "C55": 8.4, "C66": 8.0, "C15": -2.8, "C25": 1.2, "C35": -1.3, "C46": 2.0}, "density_g_per_cm3": 3.63, "hydrostatic_bulk_modulus_GPa": 18.8, "bulk_modulus_bounds_GPa": [18.8, 20.2], "shear_modulus_bounds_GPa": [8.6, 9.9], "universal_anisotropy_index": 0.86, "bulk_over_shear_modulus": 2.11, "young_moduli_along_x_y_z_GPa": [20.4, 45.2, 25.7], "linear_compressibilities_along_x_y_z_per_TPa": [25.4, 9.11, 18.7], "longitudinal_sound_speed_km_per_s": 2.96, "transverse_sound_speed_km_per_s": 1.6, "mean_sound_speed_km_per_s": 1.78, "debye_temperature_K": 185, "minimum_lattice_thermal_conductivity_W_per_m_K": 0.41}, "ground_state": {"method": "r²SCAN", "program": "dft", "energy_above_hull_meV_per_atom": 46, "magnetic_order": "none"}, "run_times": {"this_property": ["r²SCAN relaxation in a fixed cell for the elastic constants, 9 runs (18 atoms, 48 k-points): from 12 s (2 steps) to 46 s (6 steps) on 16 vCPUs (Intel Xeon), summing to 4.7 min."]}}